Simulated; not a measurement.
{"formula": "LaNiGa11", "space_group": "C2/m", "property": "plasma frequency and Fermi velocity", "method": {"name": "r²SCAN", "program": "The DFT code and BoltzTraP2 26.3.1", "known_error": "In our tests on 28 metals, its plasma frequencies missed the measured ones by 13% in the median and were mostly too high, most of all in the magnets Fe and FeSn, at 1.7 and 2.6 times the measured."}, "notes": ["BoltzTraP2 interpolated the bands from 5710 irreducible k-points. The sums over the Fermi surface are at 300 K, without spin–orbit coupling. The plasma frequency is Drude's, unscreened. All electrons are taken to have one mean free path λ, which isn't calculated. Correlations that make electrons heavier are left out."], "values": {"plasma_frequency_eV": 5.39, "rms_fermi_velocity_1e5_m_per_s": 7.42, "resistivity_times_mean_free_path_1e-16_ohm_m2": 13.5, "lowest_plasma_frequency_eV": 4.87, "highest_plasma_frequency_eV": 5.71, "resistivity_times_mean_free_path_along_best_axis_1e-16_ohm_m2": 12.5, "resistivity_times_mean_free_path_along_worst_axis_1e-16_ohm_m2": 15.4}, "structure": {"cell": {"a": 5.131, "b": 12.117, "c": 7.79, "beta": 106.62}, "sites": [["La", "2a", 0, 0, 0], ["Ni", "2d", 0, 0.5, 0.5], ["Ga", "2c", 0, 0, 0.5], ["Ga", "4e", 0.25, 0.25, 0], ["Ga", "8j", 0.1238, 0.3897, 0.2425], ["Ga", "8j", 0.2132, 0.1719, 0.3712]], "relaxed_in": "r²SCAN", "starting_structure": "a calculated one from the Alexandria database"}, "ground_state": {"method": "r²SCAN", "program": "dft", "energy_above_hull_meV_per_atom": 145, "magnetic_order": "none"}, "notes_on_the_results": {"notes": ["The plasma frequency is 5.71 eV normal to the bc plane, 5.54 along c and 4.87 along b, with a root mean square of 5.39. On their own k-mesh, these sums have 0.36 states per eV and atom at the Fermi level.", "The resistivity times λ is 12.5 × 10⁻¹⁶ Ω m² along a, 13.0 normal to the ab plane and 15.4 along b, with a harmonic mean of 13.5."]}, "run_times": {"this_property": ["r²SCAN single point with band energies, 12 runs (13 atoms, 192 k-points): from 24 s (bands at 109 k-points) to 1.8 min (bands at 1,903 k-points) on 16 vCPUs (Intel Xeon), summing to 11 min.", "BoltzTraP2, band interpolation and Boltzmann transport, 4 runs (13 atoms, 7 bands): from 7 s (109 irreducible k-points) to 36 s (2,052 irreducible k-points) on 4 vCPUs (AMD EPYC), summing to 63 s.", "BoltzTraP2, band interpolation and Boltzmann transport (13 atoms, 7 bands, 5,710 irreducible k-points): 1.8 min on 32 vCPUs (AMD EPYC).", "Together these used 4.0 vCPU-hours."]}}